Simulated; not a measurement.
{"formula": "YbSn(PO4)2", "space_group": "C2/c", "property": "magnetic ground state among collinear orders", "method": {"name": "r²SCAN", "program": "dft", "known_error": "On compounds of Ce, Yb and the actinides in our tests, it told rightly whether a magnet has a net moment or is an antiferromagnet in 29 of 41, and gave moments to 30 of 43 that have no magnetic order. Its competing phases and elements may have used any of our builds. Put on one zero, their energies agreed within 0.13 meV per atom in nine of ten, but about one magnetic run in fifty ended in another state."}, "notes": ["The moments are spins alone, and a site's is that within a sphere whose radius is about 0.4 of its atom's shortest bond.", "The values with spin–orbit coupling rest on a further run, with no atom moved and the spins started along c. All the others leave it out.", "r²SCAN binds trivalent Yb too weakly, by about 0.6 eV for each Yb atom beyond its usual error, and divalent YbCl₂ by 0.4, in our tests against measurement.", "r²SCAN can give a metal moments that are too large, or that the real one lacks, and can choose the wrong order."], "caution": "Some of these results are doubtful; see the notes after them.", "values": {"magnetic_order": "ferromagnetic", "kind_of_order_is_decided_in_this_method": false, "net_moment_μB_per_formula_unit": 0.14, "magnetisation_T": 0.011, "site_moments_μB": {"Yb": 0.18}, "spin_polarisation_at_fermi_level_percent": -77, "with_spin_orbit": {"sizes_of_spin_moments_μB": {"Yb": 0.1}, "net_spin_moment_μB_per_formula_unit": 0.08}, "without_it_on_the_same_k_points": {"sizes_of_spin_moments_μB": {"Yb": 0.18}, "net_spin_moment_μB_per_formula_unit": 0.15}, "list_of_orders": [{"order": "spins opposed in all of the Yb–Yb pairs at 4.33 Å, all at 5.25 Å and half at 7.30 Å", "energy_meV_per_magnetic_atom": -0.3}, {"order": "spins opposed in none of the Yb–Yb pairs at 4.33 Å, all at 5.25 Å and half at 7.30 Å", "energy_meV_per_magnetic_atom": -0.3}, {"order": "spins opposed in half of the Yb–Yb pairs at 4.33 Å, none at 5.25 Å and half at 7.30 Å", "energy_meV_per_magnetic_atom": -0.2}, {"order": "spins opposed in half of the Yb–Yb pairs at 4.33 Å, all at 5.25 Å and none at 7.30 Å", "energy_meV_per_magnetic_atom": 0.0}, {"order": "parallel spins", "energy_meV_per_magnetic_atom": 0}]}, "structure": {"cell": {"a": 16.254, "b": 5.248, "c": 7.989, "beta": 117.15}, "sites": [["Yb", "4e", 0, 0.6602, 0.25], ["Sn", "4c", 0.25, 0.25, 0], ["P", "8f", 0.1351, 0.2318, 0.2509], ["O", "8f", 0.0434, 0.2814, 0.082], ["O", "8f", 0.1313, 0.0279, 0.8435], ["O", "8f", 0.1512, 0.4544, 0.3933], ["O", "8f", 0.2206, 0.2198, 0.2183]], "relaxed_in": "r²SCAN", "starting_structure": "a guess, made by putting other elements into another crystal's structure, and relaxing or resizing it with learned potentials"}, "ground_state": {"method": "r²SCAN", "program": "dft", "energy_above_hull_meV_per_atom": 86}, "notes_on_the_results": {"notes": ["By their coarse meshes of k-points, the list's energies can be several meV off.", "The polarisation is averaged over about 0.1 eV, and is negative since it favours the minority spin.", "The magnetic order is undecided, since the lowest states are too close to rank with confidence. The values are for one of them.", "No state is clearly lower than this one, of those found from ten collinear starts. The list's distances and energies, per Yb, are from rougher runs with fewer k-points, on the structure relaxed from parallel spins. With the full k-points, and relaxed only where that promised a gain, the best other state lies 0.3 meV per Yb lower. That is so slight that parallel spins are shown by convention. The list leaves out further states, from 0.0 up.", "r²SCAN puts ytterbium's filled 4f states too high, which often closes a gap, and then makes its magnetic order and spin polarisation unreliable. In that functional the crystal's electrons nearly fill whole bands, so the real one may well be a semiconductor.", "Spin–orbit coupling takes the ground state's density of states at the Fermi level from 0.38 to 0.85 per eV per atom. So large a change may come from a sharp peak, and is then unreliable.", "Its moment on Yb probably comes from its 4f states lying too high, since divalent Yb has none."]}}